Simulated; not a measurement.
{"formula": "RbAgCoBr5", "space_group": "C2/c", "property": "effective masses", "method": {"name": "r²SCAN+U+rVV10 without spin–orbit coupling or phonons, as the bare bands' conductivity masses, averaged over each edge's carriers at 300 K", "program": "The DFT code and BoltzTraP2 26.3.1", "known_error": "We have no test on magnets, whose masses depend strongly on the functional and the U."}, "notes": ["A carrier's mass is the harmonic mean over directions.", "The distance to the next band is the least at one k-point, among the states within 0.1 eV of the edge.", "The moments are held in their order, which a real crystal may have lost at 300 K. Another order, even of nearly the same energy, can halve or double a heavy mass.", "Values are capped at 50 mₑ. A heavier mass is only rough, and the interpolation's noise can make it far too light.", "These masses can depend strongly on the U, and with the same U two codes differed by a quarter in one of our tests. Real carriers in such a crystal may hop as small polarons, which are left out.", "The remaining notes are on the crystal's structure and ground state.", "In our tests on five chlorides and bromides, the gap in r²SCAN with a U was up to 1.5 eV too narrow.", "r²SCAN+U+rVV10 can choose the wrong magnetic order, or give one to a crystal that really has none."], "caution": "Some of these results are doubtful; see the notes after them.", "structure": {"cell": {"a": 9.487, "b": 12.063, "c": 9.362, "beta": 110.62}, "sites": [["Rb", "4e", 0, 0.3635, 0.25], ["Ag", "4a", 0, 0, 0], ["Co", "4e", 0, 0.6982, 0.25], ["Br", "4e", 0, 0.0806, 0.25], ["Br", "8f", 0.1252, 0.1926, 0.6112], ["Br", "8f", 0.1773, 0.4096, 0.9481]], "relaxed_in": "r²SCAN+U+rVV10 (U = 2.3 eV on Co)", "starting_structure": "a calculated one from the Alexandria database"}, "values": {"electron_mass_mₑ": 1.1, "electron_masses_by_direction_mₑ": {"along c": 0.38, "normal to the bc plane": "over 50", "along b": "over 50"}, "electron_density_of_states_mass_mₑ": 4.8, "effective_density_of_conduction_states_at_300_K_per_cm3": 2.7e+20, "distance_to_the_next_conduction_band_of_its_spin_eV": 0.0, "hole_mass_mₑ": 1.4, "hole_masses_by_direction_mₑ": {"along c": 0.48, "normal to the bc plane": 33, "along b": "over 50"}, "hole_density_of_states_mass_mₑ": 4.2, "effective_density_of_valence_states_at_300_K_per_cm3": 2.2e+20, "distance_to_the_next_valence_band_of_its_spin_eV": 0.0}, "ground_state": {"method": "r²SCAN+U+rVV10", "program": "dft", "energy_above_hull_meV_per_atom": 59, "magnetic_order": "antiferromagnetic"}, "notes_on_the_results": {"notes": ["Electrons: 0.38 mₑ along c, 69 normal to the bc plane and 71 along b, with a harmonic mean of 1.11. Their density-of-states mass, with all bands and valleys, is 4.82 mₑ. At the edge's own wavevector, the next band of its spin lies 0.02 eV higher. Among the states within 0.1 eV of the edge, that vertical distance falls to zero.", "Holes: 0.48 mₑ along c, 32.7 normal to the bc plane and 68 along b, with a harmonic mean of 1.41. Their density-of-states mass, with all bands and valleys, is 4.22 mₑ. At the edge's own wavevector, the next band of its spin lies 0.02 eV lower. Among the states within 0.1 eV of the edge, that vertical distance falls to zero.", "The gap of these bands, 0.18 eV, is well under HSE06's, 0.87, but HSE06 can overstate the gaps of such compounds, so either may be the nearer.", "The real crystal may be a metal, without these band edges.", "The magnetic cell is twice as large as the crystal's primitive cell. That folds the bands, so the next band can be the same one, brought from another wavevector."]}, "run_times": {"this_property": ["r²SCAN+U+rVV10 single point with band energies, 9 runs (32 atoms, 96 k-points, spin-polarised): from 3.5 min (bands at 22 k-points) to 16 min (bands at 160 k-points) on 16 vCPUs (Intel Xeon), summing to 93 min.", "BoltzTraP2, band interpolation and Boltzmann transport (32 atoms, 14 bands, 650 irreducible k-points): 16 s on 4 vCPUs (AMD EPYC).", "Together these used 25 vCPU-hours."]}}